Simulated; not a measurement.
{"formula": "Sc6AlSi2", "space_group": "Immm", "property": "altermagnetism and spin splitting", "method": {"name": "r²SCAN", "program": "dft", "known_error": "Its classing of a given order agreed with a second analysis for all 137 antiferromagnets in our tests, so it is as sure as the calculated order and structure."}, "caution": "The crystal's structure or ground state is in some doubt; see the notes after the results.", "values": {"is_altermagnet": false, "largest_spin_moment_within_a_sphere_μB": 0.16}, "structure": {"cell": {"a": 8.693, "b": 8.892, "c": 9.661}, "sites": [["Sc", "8l", 0, 0.295, 0.3222], ["Sc", "8m", 0.1975, 0, 0.2478], ["Sc", "8n", 0.1831, 0.276, 0], ["Al", "2a", 0, 0, 0], ["Al", "2c", 0.5, 0.5, 0], ["Si", "4e", 0.3474, 0, 0], ["Si", "4j", 0.5, 0, 0.378]], "relaxed_in": "r²SCAN", "starting_structure": "a calculated one from the Alexandria database"}, "ground_state": {"method": "r²SCAN", "program": "dft", "energy_above_hull_meV_per_atom": 29, "magnetic_order": "antiferromagnetic", "kind_of_order_is_decided_in_this_method": false}, "notes_on_the_results": {"notes": ["In the calculated order, spins are parallel out to 3.22 Å, and opposed in all of the Sc1–Sc2 pairs at 3.27 Å and in none of the Sc1–Sc3 pairs at 3.31 Å. An element's sites are numbered as they come in the structure. The real crystal's pattern can be another.", "It isn't an altermagnet, since a translation takes one spin's atoms to the other's, which makes the two spins' bands the same at every k-point. None of the orders that were searched is one.", "The remaining notes are on the crystal's structure and ground state.", "The magnetic order is undecided, since the lowest states are too close to rank with confidence. Only some starts reach its moments, and DFT often gives such a metal moments that the real one lacks, so this one's may not be real."]}}